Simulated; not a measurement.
{"formula": "Ba2HgTe2F2", "space_group": "P-4m2", "property": "effective masses", "method": {"name": "r²SCAN+rVV10 without spin–orbit coupling or phonons, as the bare bands' conductivity masses, averaged over each edge's carriers at 300 K", "program": "The DFT code and BoltzTraP2 26.3.1", "known_error": "In our tests against HSE06 with spin–orbit coupling, r²SCAN's mean masses were 8% off for the electrons of 12 semiconductors and 13% off for the holes of nine, which were mostly too light."}, "notes": ["A carrier's mass is the harmonic mean over directions.", "The distance to the next band is the least at one k-point, among the states within 0.1 eV of the edge.", "Spin–orbit coupling on its heavy atoms can change the masses markedly.", "Spin–orbit coupling splits a degenerate valence top, and can make the holes' density-of-states mass lighter.", "The remaining notes are on the crystal's structure and ground state.", "The gap in r²SCAN+rVV10 is typically 20 to 30% too narrow, by our tests.", "With spin–orbit coupling a gap in r²SCAN+rVV10 is usually too narrow, so it needn't be nearer the real one than the gap without."], "structure": {"cell": {"a": 4.534, "c": 9.459}, "sites": [["Ba", "2g", 0, 0.5, 0.3528], ["Hg", "1a", 0, 0, 0], ["Te", "2g", 0, 0.5, 0.8179], ["F", "1c", 0.5, 0.5, 0.5], ["F", "1d", 0, 0, 0.5]], "relaxed_in": "r²SCAN+rVV10", "starting_structure": "a calculated one from the Open Quantum Materials Database"}, "values": {"electron_mass_mₑ": 0.31, "electron_masses_by_direction_mₑ": {"in the ab plane": 0.25, "along c": 0.62}, "electron_density_of_states_mass_mₑ": 0.32, "effective_density_of_conduction_states_at_300_K_per_cm3": 4.5e+18, "conduction_bottom_at": "Γ", "distance_to_the_next_conduction_band_eV": 1.25, "hole_mass_mₑ": 0.86, "hole_masses_by_direction_mₑ": {"in the ab plane": 0.58, "along c": 36}, "hole_density_of_states_mass_mₑ": 2.8, "effective_density_of_valence_states_at_300_K_per_cm3": 1.2e+20, "valence_top_at": "Γ", "distance_to_the_next_valence_band_eV": 0.0}, "ground_state": {"method": "r²SCAN+rVV10", "program": "dft", "energy_above_hull_meV_per_atom": 0, "magnetic_order": "none"}, "notes_on_the_results": {"notes": ["Two bands meet at the valence top, to within 5 meV."]}, "run_times": {"this_property": ["r²SCAN+rVV10 single point with band energies, 2 runs (7 atoms, 75 k-points): 12 s (bands at 1 k-point) and 26 s (bands at 40 k-points) on 4 vCPUs (Intel Xeon).", "r²SCAN+rVV10 single point with band energies, 5 runs (7 atoms, 75 k-points): from 9 s (bands at 120 k-points) to 20 s (bands at 320 k-points) on 16 vCPUs (Intel Xeon), summing to 58 s.", "BoltzTraP2, band interpolation and Boltzmann transport (7 atoms, 3 bands, 609 irreducible k-points): 16 s on 4 vCPUs (AMD EPYC).", "Together these used 19 vCPU-minutes."]}}